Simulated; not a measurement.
{"series": "Ni between the atoms in different crystals, at a charge of +1, as a scatterer of heat", "what_changes": "the host, in order of its own conductivity", "about": "These values are gathered from the members' own records, and the series may have further members that aren't given here. A pair of members is compared in the methods that have both. The methods disagree on it if two put it in opposite orders, each by more than any stated margin, and it's otherwise too close to tell if one is within that margin. Signs are counted likewise. A percentage is null where the mean size is within the margin. Agreement between methods doesn't show that they're right.", "quantities": [{"quantity": "the thermal resistivity that 1e20 defects per cm³ add at 300 K, in m K/kW", "methods_and_checks": ["Each value is from VASP's force constants in that method, our T-matrix for one defect, and phono3py's Boltzmann equation, with our own sum over the three lowest branches. HSE06 and PBEsol take part of their force constants from r²SCAN, so the three aren't independent. Scattering by free carriers is left out, and for dopants that give them the measured added resistivity is typically four times r²SCAN's. For other impurities r²SCAN's is typically off by a factor of 1.6, either way. Both missed our pass mark of 1.5. Defects nearly always lower the conductivity, so the tally of signs says little here."], "members": [{"member": "InP", "r²SCAN": 23.0}, {"member": "AlN", "r²SCAN": 6.07, "HSE06": 5.99}, {"member": "4H-SiC", "note": "It's rough in r²SCAN, for a reason that its own record gives.", "r²SCAN": 4.16}, {"member": "BP", "r²SCAN": 4.15}, {"member": "3C-SiC", "note": "It's rough in HSE06, for a reason that its own record gives.", "HSE06": 3.23}, {"member": "diamond", "note": "It's rough in r²SCAN, for a reason that its own record gives.", "r²SCAN": 3.32}]}, {"quantity": "the fall in the conductivity, as a mean over directions, at 300 K with 1e20 defects per cm³, in per cent", "methods_and_checks": ["Each value is from VASP's force constants in that method, our T-matrix for one defect, and phono3py's Boltzmann equation, with our own sum over the three lowest branches. HSE06 and PBEsol take part of their force constants from r²SCAN, so the three aren't independent. Scattering by free carriers is left out, and for dopants that give them the measured added resistivity is typically four times r²SCAN's. For other impurities r²SCAN's is typically off by a factor of 1.6, either way. Both missed our pass mark of 1.5. Defects nearly always lower the conductivity, so the tally of signs says little here."], "members": [{"member": "InP", "r²SCAN": 59.3}, {"member": "AlN", "r²SCAN": 67.3, "HSE06": 66.7}, {"member": "4H-SiC", "note": "It's rough in r²SCAN, for a reason that its own record gives.", "r²SCAN": 63.2}, {"member": "BP", "r²SCAN": 65.2}, {"member": "3C-SiC", "note": "It's rough in HSE06, for a reason that its own record gives.", "HSE06": 62.5}, {"member": "diamond", "note": "It's rough in r²SCAN, for a reason that its own record gives.", "r²SCAN": 88.2}]}]}